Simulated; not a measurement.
{"formula": "RbTlInCl3", "space_group": "C2/m", "property": "spin–orbit splittings at the band edges", "method": {"name": "r²SCAN with spin–orbit coupling", "program": "dft", "known_error": "In our tests on 11 semiconductors with no atom heavier than tellurium, r²SCAN's split-off energies were typically 5% under the measured ones (in Carrier and Wei, arXiv:cond-mat/0403409), while its gaps are usually too narrow, and its spin splittings have had only one test against measurement (Sakano et al., arXiv:1205.3005)."}, "notes": ["The bands, and so the gap, were made self-consistent with spin–orbit coupling, with no atom moved.", "The crystal has an inversion, which with time reversal keeps every level twofold, so no band's spins are split.", "Coordinates of k are in the reciprocal axes of the conventional cell.", "The remaining notes are on the crystal's structure and ground state.", "Without spin–orbit coupling, the gap in r²SCAN+rVV10 of a halide of Tl or Pb is typically about 10% too narrow."], "structure": {"cell": {"a": 18.749, "b": 4.312, "c": 10.05, "beta": 110.63}, "sites": [["Rb", "4i", 0.1584, 0, 0.074], ["Tl", "4i", 0.1505, 0, 0.5451], ["In", "4i", 0.4938, 0, 0.6649], ["Cl", "4i", 0.0076, 0, 0.1695], ["Cl", "4i", 0.3142, 0, 0.6639], ["Cl", "4i", 0.3465, 0, 0.1932]], "relaxed_in": "r²SCAN+rVV10", "starting_structure": "a calculated one from the Alexandria database"}, "values": {"r²SCAN_gap_without_the_coupling_eV": 1.71, "r²SCAN_gap_with_the_coupling_eV": 1.61, "valence_top_at": "near k = (1, 0.22, 0)", "conduction_bottom_at": "near k = (0, 0.42, 0)", "valence_spin_splitting_meV": 0, "valence_spin_splitting_coefficient_α_eV_Å": 0, "conduction_spin_splitting_meV": 0, "conduction_spin_splitting_coefficient_α_eV_Å": 0}, "ground_state": {"method": "r²SCAN+rVV10", "program": "dft", "energy_above_hull_meV_per_atom": 78, "magnetic_order": "none"}, "notes_on_the_results": {"notes": ["Without the coupling, neither edge is a threefold level that lies clear of the other bands, so no split-off energy is given."]}, "run_times": {"this_property": ["r²SCAN single point, 2 runs (12 atoms): 8 s (24 k-points) and 21 s (108 k-points) on 4 vCPUs (Intel Xeon).", "r²SCAN single point with band energies (12 atoms, 24 k-points, bands at 64 k-points): 6 s on 16 vCPUs (Intel Xeon).", "r²SCAN single point with band energies (12 atoms, 24 k-points, bands at 25 k-points): 20 s on 4 vCPUs (Intel Xeon).", "r²SCAN+SOC single point with band energies (12 atoms, 24 k-points, with a search for the band edges over many further k-points): 14 s on 16 vCPUs (Intel Xeon).", "Together these used 8.6 vCPU-minutes."]}}